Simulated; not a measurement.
{"formula": "Zn2AuInS4", "space_group": "I-42m", "property": "orbital make-up of the electronic states", "method": {"name": "r²SCAN, with Löwdin's projections of the states", "program": "our DFT code", "known_error": "In our tests on 61 crystals, our DFT code and VASP agreed within 0.05 eV on a centre and 1 point on a share nine times in ten, but another choice of orbitals often changes a share by 10 to 60% of itself, and typically moves a centre by 0.1 eV, or by 0.3 for an early metal's d and 0.7 for a metal's p."}, "notes": ["Our DFT code projects the states on free atoms' orbitals, made orthogonal by Löwdin's method, and our own script averages over energy, so counts and shares are approximate.", "A shell's centre is the mean energy of the middle 80% of its filled states, over all its element's atoms, and its marks are the means around their 10% and 90% points. Its count includes its share of the bonds, so a formally empty shell has one too.", "In our tests against measurement (in arXiv:1505.05245 and arXiv:2007.11150), r²SCAN put the d states of Zn and Cd 1.6 to 3.2 eV too high.", "Energies are from the valence-band top, and states are counted down to −12 eV, or −17 for Zn 3d, In 5s, In 5p and S 3p. A shell may have gaps between its marks, so its centre is a mean and needn't be a level. Weight in a distant band can pull a mark far out, and the centre too.", "The shares of the highest filled and the lowest empty state are means over any states that are degenerate with them. Those within 0.3 eV can differ, since a flatter band nearby can outweigh that state.", "These states are calculated without spin–orbit coupling, which would split Au 5d and In 5p."], "caution": "Some of these results are doubtful; see the notes after them.", "structure": {"cell": {"a": 5.559, "c": 11.249}, "sites": [["Zn", "4d", 0, 0.5, 0.25], ["Au", "2a", 0, 0, 0], ["In", "2b", 0, 0, 0.5], ["S", "8i", 0.2479, 0.2479, 0.3644]], "relaxed_in": "r²SCAN", "starting_structure": "a calculated one from the Alexandria database"}, "values": {"filled_shells": {"Zn 3d": {"electrons_per_atom": 10.0, "centre_eV": -6.8, "lower_mark_eV": -7.0, "upper_mark_eV": -5.9}, "Au 5d": {"electrons_per_atom": 9.7, "centre_eV": -2.7, "lower_mark_eV": -4.5, "upper_mark_eV": -0.6}, "In 5s": {"electrons_per_atom": 0.9, "centre_eV": -7.15, "lower_mark_eV": -13.7, "upper_mark_eV": -3.6}, "In 5p": {"electrons_per_atom": 1.6, "centre_eV": null, "lower_mark_eV": null, "upper_mark_eV": -1.8}, "S 3p": {"electrons_per_atom": 5.0, "centre_eV": -3.37, "lower_mark_eV": -6.1, "upper_mark_eV": -0.7}}, "shares_within_0.3_eV_of_the_valence_band_top_percent": {"S 3p": 62, "Au 5d": 31, "Zn 3d": 2, "In 5p": 1, "the rest": 4}, "shares_within_0.3_eV_of_the_conduction_band_bottom_percent": {"In 5s": 19, "S 3p": 13, "Au 5d": 1, "the rest": 67}, "shares_of_the_highest_filled_state_percent": {"S 3p": 67, "Au 5d": 27, "Zn 3d": 2, "In 5p": 1, "the rest": 3}, "shares_of_the_lowest_empty_state_percent": {"In 5s": 20, "S 3p": 4, "the rest": 76}}, "ground_state": {"method": "r²SCAN", "program": "our DFT code", "energy_above_hull_meV_per_atom": 85, "magnetic_order": "none"}, "notes_on_the_results": {"notes": ["Part of In 5p lies far down, among the s bands, which pull its lower mark down to −13.3 eV, and can pull its centre too, which comes out at −6.56 eV, so neither is given as a value.", "The rest of the states lies in shells that aren't named, such as most elements' outer s, or in no orbital, as between the atoms. At the conduction-band bottom it is so large that the named shells are a poor description. Most metals' empty p shells aren't projected on, so their neighbours' counts and shares take in part of that weight.", "The remaining notes are on the crystal's structure and ground state.", "At its size, the gap in r²SCAN is typically 20 to 40% too narrow, by our tests, and can be under half the real one."]}, "run_times": {"this_property": ["Our DFT code, r²SCAN single point with density of states (8 atoms, 6×6×6 k-mesh, 11×11×11 k-mesh for the density of states): 14 s on 16 vCPUs (AMD EPYC)."]}}